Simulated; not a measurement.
{"formula": "MoPt6In", "space_group": "P4/mmm", "property": "Bader charges", "method": {"name": "r²SCAN, with Bader's analysis of the density", "program": "our DFT code", "known_error": "In our tests on over 100 crystals, our DFT code's and VASP's mean charges of an element differed by 0.01 e in the median, and by about 0.3 e at most, in perchlorates, where our DFT code's match a calculation with all the electrons."}, "notes": ["Sites are numbered by element in the order of the structure's list, and are given only where an element's atoms differ by 0.05 e or more.", "A Bader charge is not an oxidation state: in a salt it's usually smaller, and in an alloy it also counts how the atoms share the space.", "Our own script averages the atoms' charges, and gives any maximum of the density on a bond between two like atoms of a non-metal or metalloid to those atoms.", "Electrons between the atoms, as in an electride, count as an atom's unless the density has a maximum there.", "The values leave out spin–orbit coupling.", "The remaining notes are on the crystal's structure and ground state.", "r²SCAN can give a metal moments that are too large, or that the real one lacks, and can choose the wrong order."], "caution": "The crystal's structure or ground state is in some doubt; see the notes after the results.", "values": {"mean_charges_e": {"Mo": 1.3, "Pt": -0.4, "In": 1.08}, "charges_of_unlike_sites_e": {"Pt1": -0.35, "Pt2": -0.46, "Pt3": -0.39}, "mean_basin_volumes_Å3": {"Mo": 12.2, "Pt": 16.8, "In": 13.2}}, "structure": {"cell": {"a": 3.971, "c": 7.992}, "sites": [["Mo", "1a", 0, 0, 0], ["Pt", "1c", 0.5, 0.5, 0], ["Pt", "1d", 0.5, 0.5, 0.5], ["Pt", "4i", 0, 0.5, 0.2383], ["In", "1b", 0, 0, 0.5]], "relaxed_in": "r²SCAN", "starting_structure": "a calculated one from the Alexandria database"}, "ground_state": {"method": "r²SCAN", "program": "our DFT code", "energy_above_hull_meV_per_atom": 20, "magnetic_order": "ferromagnetic", "kind_of_order_is_decided_in_this_method": false}, "notes_on_the_results": {"notes": ["The remaining notes are on the crystal's structure and ground state.", "The magnetic order is undecided, since the lowest states are too close to rank with confidence."]}, "run_times": {"this_property": ["Our DFT code, r²SCAN single point with Bader charges (8 atoms, 1,024 k-points, spin-polarised): 45 s on 16 vCPUs (AMD EPYC)."]}}